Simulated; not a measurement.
{"formula": "Mn2Co3Ga", "space_group": "Cmmm", "property": "orbital make-up of the electronic states", "method": {"name": "r²SCAN, with Löwdin's projections of the states", "program": "our DFT code", "known_error": "In our tests on 61 crystals, our DFT code and VASP agreed within 0.05 eV on a centre and 1 point on a share nine times in ten, but another choice of orbitals often changes a share by 10 to 60% of itself, and typically moves a centre by 0.1 eV, or by 0.3 for an early metal's d and 0.7 for a metal's p."}, "notes": ["Our DFT code projects the states on free atoms' orbitals, made orthogonal by Löwdin's method, and our own script averages over energy, so counts and shares are approximate.", "A shell's centre is the mean energy of the middle 80% of its filled states, over all its element's atoms, and its marks are the means around their 10% and 90% points. Its count includes its share of the bonds, so a formally empty shell has one too.", "Energies are from the Fermi level, and states are counted down to −12 eV, or −17 for Ga 4s and Ga 4p. A shell may have gaps between its marks, so its centre is a mean and needn't be a level. Weight in a distant band can pull a mark far out, and the centre too.", "Densities of states are of both spins, and are converged to about 5%, except beside narrow peaks and in dips. Those at the Fermi level are averaged over about 0.1 eV, so beside a steep edge they take in its tail.", "The rest of the states lies in shells that aren't named, such as most elements' outer s, or in no orbital, as between the atoms. Most metals' empty p shells aren't projected on, so their neighbours' counts and shares take in part of that weight.", "The remaining notes are on the crystal's structure and ground state.", "r²SCAN puts the magnetic metals Cr, Fe and Co too low in energy beside many of their compounds, so one that has been made can seem unstable, most of all where that element is among its competing phases.", "r²SCAN can give a metal moments that are too large, or that the real one lacks, and can choose the wrong order.", "r²SCAN's large moments on Mn made several metals' volumes over 5% too large in our tests."], "caution": "The crystal's structure or ground state is in some doubt; see the notes after the results.", "values": {"filled_shells": {"Mn 3d": {"electrons_per_atom": 5.7, "centre_eV": -2.33, "lower_mark_eV": -4.3, "upper_mark_eV": -0.7}, "Co 3d": {"electrons_per_atom": 7.9, "centre_eV": -1.98, "lower_mark_eV": -3.9, "upper_mark_eV": -0.7}, "Ga 4s": {"electrons_per_atom": 1.2, "centre_eV": -7.42, "lower_mark_eV": -9.9, "upper_mark_eV": -3.1}, "Ga 4p": {"electrons_per_atom": 2.7, "centre_eV": -3.87, "lower_mark_eV": -7.2, "upper_mark_eV": -1.1}}, "states_at_the_fermi_level_per_eV_per_atom": 0.43, "mean_states_per_eV_per_atom_in_ranges_from_the_fermi_level": {"−1.5 to 0 eV": 1.58, "−0.3 to 0 eV": 0.63, "0 to 0.3 eV": 0.49, "0 to 1.5 eV": 0.39}, "shares_at_the_fermi_level_percent": {"Co 3d": 51, "Mn 3d": 31, "Ga 4p": 6, "Ga 4s": 1, "the rest": 11}, "states_at_the_fermi_level_per_eV_per_atom_of_its_element": {"Mn 3d": 0.4, "Co 3d": 0.44, "Ga 4s": 0.033, "Ga 4p": 0.15}}, "structure": {"cell": {"a": 4.021, "b": 12.115, "c": 5.814}, "sites": [["Mn", "2a", 0, 0, 0], ["Mn", "2d", 0, 0, 0.5], ["Mn", "4i", 0, 0.3373, 0], ["Co", "4l", 0, 0.5, 0.2441], ["Co", "8n", 0, 0.1696, 0.2482], ["Ga", "4j", 0, 0.3404, 0.5]], "relaxed_in": "r²SCAN", "starting_structure": "a calculated one from the Alexandria database"}, "ground_state": {"method": "r²SCAN", "program": "our DFT code", "energy_above_hull_meV_per_atom": 45, "magnetic_order": "antiferromagnetic"}, "notes_on_the_results": {"notes": ["Within 1.5 eV of the Fermi level the density of states, per eV and atom and averaged over about 0.1 eV, is highest (2.42) at −1.20 eV. Within 1.5 eV of the Fermi level it is lowest (0.30) at the upper end of that range.", "The remaining notes are on the crystal's structure and ground state.", "Another structure of this formula, one built by analogy with a form of Fe₂Co₃Ga, in space group P-3m1, lies 20 meV per atom below the crystal."]}, "run_times": {"this_property": ["Our DFT code, r²SCAN single point with density of states (24 atoms, 162 k-points, 1,152-point k-mesh for the density of states, spin-polarised): 2.6 min on 16 vCPUs (AMD EPYC)."]}}